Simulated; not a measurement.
{"title": "Ga(CH₃)₃(g) → Ga(CH₃)₂* + CH₃*, at two bonded surface atoms (bare Ga and bare As) on GaAs(110), strained by +1.5% in its plane", "sort": "dissociative adsorption", "process": "epitaxy on GaAs from the vapour, or its doping, pretreatment or contamination", "equation": "Ga(CH₃)₃(g) → Ga(CH₃)₂* + CH₃*", "surface": "GaAs(110), strained by +1.5% in its plane: unreconstructed, and the face of cleavage rather than the usual one of growth. It is clean. The site is two bonded surface atoms (Ga and As), which are bare. In the equation, * marks a group on the surface.", "molecules": ["trimethylgallium"], "series": [{"series": "dissociative adsorption, as the strain changes (reaction: Ga(CH₃)₃(g) → Ga(CH₃)₂* + CH₃*; crystal: GaAs; face: (110); cover of the other sites: none; at two bonded surface atoms (bare Ga and bare As))", "what_changes": "the strain", "here": "strained by +1.5% in its plane"}, {"series": "dissociative adsorption, as the reaction changes (crystal: GaAs; face: (110); cover of the other sites: none; strain: strained by +1.5% in its plane; at two bonded surface atoms (bare Ga and bare As))", "what_changes": "the reaction", "here": "Ga(CH₃)₃(g) → Ga(CH₃)₂* + CH₃*"}], "method": {"slab": "The slab has 5 atomic layers, and was built, before its strain, at the bulk's r²SCAN+rVV10 lattice constants. Its lowest layer is held, as is the underside's ending of H. The top's reconstruction and cover were chosen, and weren't tested against others. For this record DFT relaxed all but the 24 held atoms of the slab's 72 (Ga₃₀As₃₀H₁₂), in a periodic cell of 12.16 by 11.46 Å at 90° (1.39 nm²) that is 27.5 Å high.", "dft": "Plane-wave PAW DFT in our DFT code, with a cutoff of 510 eV (around which the plane waves fade out), a 2×2 mesh of k-points shifted from Γ by 0.5 and 0.5 of a step, Gaussian smearing of 0.02 eV and a dipole correction. Each gas is one molecule in a box, at the same cutoff. Structures were converged on r²SCAN+rVV10's own forces, to 0.03 eV/Å unless a doubt says otherwise, by our optimiser, in which a learned potential only chooses the next point. Each energy is then a single point with a search for lower electronic states, magnetic ones included. The values in HSE06-D3(BJ), rev-vdW-DF2, RPBE and ωB97M-V are such single points on r²SCAN+rVV10's structures, and not those methods' own minima or saddles. RPBE has no dispersion term, so can put a state that dispersion binds, as it does a large adsorbed molecule, far too high.", "search": "Paths were searched with the potential PET-MAD (PET-MAD-S 1.6, learned from r²SCAN without spin), with D3(BJ) added. From 2 choices of reacting atoms it relaxed 100 poses with the bonds half made, tried to climb from 16 of them to saddles, and drove the bonds from 10 other starts, and found 11 paths, repeats included. The choices were of these sorts: Ga(CH₃)₂ goes to the Ga atom and CH₃ to the As atom; Ga(CH₃)₂ goes to the As atom and CH₃ to the Ga atom. 2 of the lowest paths were then tried in DFT. The record gives one that runs downhill from the gas if there is one, and otherwise the lowest, preferring those without side reactions. A lower path, or another reaction altogether, may exist. Any barrier between the gas and the path's start wasn't searched for in DFT.", "zero_point_terms": "They are harmonic, from the vibrations of 19 atoms at and around the reacting bonds, with all the others held. Each is for r²SCAN+rVV10's own states, and needn't suit a method whose value is between others.", "warnings": "The optimiser's points go through the program's interface for dynamics, which can warn of a trajectory's energy whenever the search jumps to an unrelated structure. A real change of electronic state at a given structure shows against its single point, and is then listed as a doubt."}, "known_errors": ["This sort of step missed our check against measurements. Against 3 measured activation energies of hydrides' and HCl's sticking on Si(001) and Ge(001), with zero-point terms added and the lowest of our mechanisms for each, r²SCAN+rVV10 was off by 0.33 eV on average (98% of their mean size), and too low in each. On the same structures the error was 0.26 eV (77%) in HSE06-D3(BJ), 0.21 eV (62%) in rev-vdW-DF2, 0.19 eV (57%) in RPBE. An apparent activation energy of sticking is only a rough measure of the saddle's energy from the gas.", "In 94 random steps of this kind, a second search with two to four times the tries found a path more than 0.1 eV lower, or one with no barrier, in 6, where barriers averaged 1.0 eV. Six slower ones hadn't ended, and neither search can find a mechanism that wasn't among its routes.", "On our structures, mostly of non-metals, VASP's single points repeated 133 of r²SCAN+rVV10's barriers to 0.008 eV on average (1% of their mean size), and 159 reaction energies to 0.012 eV (1%). A finer k-mesh moved such values by under 0.01 eV on average (under 1%), and by 0.17 eV at most.", "Energies are electronic ones, extrapolated to no smearing, with no zero-point, thermal or entropy terms and no spin–orbit coupling. They hold for this slab and coverage, and the slab's size wasn't varied for this case."], "doubts": ["Some of these results are doubtful; see the notes after them."], "reacting_bonds": {"site_and_mechanism": "Ga(CH₃)₂ goes to the As atom and CH₃ to the Ga atom", "bonds_to_form": ["Ga73–As2", "C74–Ga5"], "bonds_to_break": ["Ga73–C74"]}, "outcome": "No barrier was found along this path. DFT followed it downhill to the reacted state. It starts 0.27 eV below the reactants apart, with the gas's nearest atom 3.5 Å from one of the surface's. The gas can also stay whole, as the adsorbed complex, and the barrier from that is unknown.", "values": [{"quantity": "barrier from the path's start to its end", "definition": "No saddle was found, in r²SCAN+rVV10. The other methods didn't test that.", "eV": {"r²SCAN+rVV10": 0.0}}, {"quantity": "adsorption energy", "definition": "The energy of the adsorbed complex less that of the reactants apart. It's negative where the gas binds, before it reacts. Only places near the reacting sites were searched.", "eV": {"r²SCAN+rVV10": -0.98, "HSE06-D3(BJ)": -1.14, "rev-vdW-DF2": -0.78, "RPBE": 0.18, "ωB97M-V": -0.96}, "agreement": "The slab's 4 methods with dispersion agree on the sign, and span 0.36 eV, or 37% of r²SCAN+rVV10's value. RPBE, without dispersion, has the opposite sign to r²SCAN+rVV10.", "zero_point_term_to_add_eV": {"r²SCAN+rVV10": 0.03}}, {"quantity": "reaction energy", "definition": "The energy of the path's end less that of the reactants apart. It's negative where the step releases energy. The product is the minimum in which this path ends, and may not be the lowest.", "eV": {"r²SCAN+rVV10": -1.44, "HSE06-D3(BJ)": -1.66, "rev-vdW-DF2": -1.18, "RPBE": -0.14, "ωB97M-V": -1.51}, "agreement": "The slab's 4 methods with dispersion agree on the sign, and span 0.48 eV, or 33% of r²SCAN+rVV10's value. RPBE, without dispersion, has the same sign as r²SCAN+rVV10.", "zero_point_term_to_add_eV": {"r²SCAN+rVV10": 0.05}}], "states": {"about": "All of these are r²SCAN+rVV10's, unless a key names another method. An atom's number is its place in the cell, and a bonded neighbour is any atom within about 1.3 times the sum of the covalent radii, which at a saddle can be a mere contact. Energies count from the surface before the step, with any arriving gas far away. A slab's gap and edges are those of the whole thin slab at its k-points, surface states and underside included, so they aren't the material's own. Those points omit Γ, so they can overstate even the slab's gap, and serve only to compare states. Where a molecule has no bound empty level, its LUMO is a state of its box. The dipole is the whole cell's, and is positive where its positive end is on top.", "in_order": [{"state": "the surface before the step", "is": "a minimum", "bonded_neighbours_Å": {"As2": "Ga5 2.43, Ga4 2.44, Ga14 2.47", "Ga5": "As17 2.42, As2 2.43, As3 2.44"}, "bader_charges_e": {"As2": -0.63, "Ga5": 0.67}, "gap_eV": {"r²SCAN+rVV10": 1.75, "HSE06-D3(BJ)": 2.13}, "band_edges_from_the_vacuum_eV": {"r²SCAN+rVV10": {"highest_filled": -5.52, "lowest_empty": -3.77}, "HSE06-D3(BJ)": {"highest_filled": -5.69, "lowest_empty": -3.56}}, "dipole_e_Å": -0.13}, {"state": "the arriving gas", "is": "a molecule of GaC₃H₉", "lengths_Å": {"Ga73–C74": 1.96}, "bonded_neighbours_Å": {"Ga73": "C78 1.96, C74 1.96, C82 1.96", "C74": "H76 1.09, H77 1.09, H75 1.09, Ga73 1.96"}, "bader_charges_e": {"Ga73": 1.31, "C74": -0.41}, "homo_lumo_gap_eV": {"r²SCAN+rVV10": 5.45, "HSE06-D3(BJ)": 6.18}}, {"state": "the adsorbed complex", "is": "a minimum off the path, the lowest that was found with the gas whole and none of the step's bonds parted, which may lie at another site", "energy_eV": -0.98, "lengths_Å": {"Ga73–C74": 2.01, "Ga73–As2": 2.69, "H76–Ga10": 2.29}, "bonded_neighbours_Å": {"As2": "Ga4 2.44, Ga5 2.44, Ga14 2.48, Ga73 2.69", "Ga10": "As22 2.44, As8 2.44, As7 2.45", "Ga73": "C78 1.97, C82 2.01, C74 2.01, As2 2.69", "C74": "H75 1.09, H77 1.09, H76 1.10, Ga73 2.01", "H76": "C74 1.10"}, "bader_charges_e": {"As2": -0.74, "Ga10": 0.73, "Ga73": 1.27, "C74": -0.41, "H76": -0.06, "sum over the atoms from the gas": -0.1}, "gap_eV": {"r²SCAN+rVV10": 1.81, "HSE06-D3(BJ)": 2.21}, "dipole_e_Å": -0.12}, {"state": "the path's start", "is": "no minimum, but the point from which DFT's free relaxation began, as the potential's search placed it", "energy_eV": -0.27, "lengths_Å": {"Ga73–As2": 4.23, "C74–Ga5": 4.08, "Ga73–C74": 1.96}}, {"state": "the path's end", "is": "a minimum", "energy_eV": -1.44, "lengths_Å": {"Ga73–As2": 2.42, "C74–Ga5": 1.97, "Ga73–C74": 4.8}, "bonded_neighbours_Å": {"As2": "Ga73 2.42, Ga4 2.44, Ga14 2.48, Ga5 2.58", "Ga5": "C74 1.97, As3 2.47, As17 2.48, As2 2.58", "Ga73": "C82 1.96, C78 1.96, As2 2.42", "C74": "H77 1.09, H76 1.09, H75 1.09, Ga5 1.97"}, "bader_charges_e": {"As2": -0.81, "Ga5": 0.94, "Ga73": 1.14, "C74": -0.39, "sum over the atoms from the gas": -0.05}, "gap_eV": {"r²SCAN+rVV10": 1.8, "HSE06-D3(BJ)": 2.2}, "dipole_e_Å": 0.18}]}, "structures": {"about": "Positions in Å of the reacting groups and the atoms that hold them, with the vacuum along +z. The slab is periodic in its plane, so two bonded atoms may be printed a cell apart. The minima and saddles are r²SCAN+rVV10's.", "the path's start": "As2 4.05 1.22 15.42; As3 8.11 1.21 15.41; Ga4 2.02 2.40 14.77; Ga5 6.08 2.40 14.78; Ga14 4.06 -0.05 13.29; As17 6.08 4.25 13.22; Ga73 4.54 2.61 19.38; C74 5.94 3.76 18.62; H75 6.86 3.22 18.40; H76 5.61 4.30 17.73; H77 6.19 4.52 19.37; C78 5.04 1.07 20.48; H79 5.23 1.41 21.50; H80 4.25 0.32 20.53; H81 5.96 0.59 20.13; C82 2.66 3.14 19.25; H83 2.00 2.27 19.10; H84 2.36 3.58 20.20; H85 2.47 3.87 18.47", "the path's end": "As2 4.08 1.37 15.15; As3 8.12 1.18 15.41; Ga4 1.90 2.39 14.74; Ga5 6.24 2.78 15.29; Ga14 4.06 -0.09 13.16; As17 6.09 4.19 13.26; Ga73 3.95 -0.52 16.65; C74 6.03 3.79 16.97; H75 6.01 3.11 17.81; H76 6.87 4.48 17.09; H77 5.11 4.38 16.95; C78 5.67 -1.20 17.30; H79 5.98 -0.59 18.16; H80 5.58 -2.24 17.63; H81 6.47 -1.11 16.56; C82 2.23 -1.24 17.24; H83 1.47 -1.21 16.46; H84 2.35 -2.25 17.63; H85 1.85 -0.61 18.05"}, "notes_on_the_results": {"doubts": ["Off the path, the search met a minimum at -1.17 eV in r²SCAN+rVV10, in which bonds have already changed (Ga73–C82 parted). So there may be an easier way, and no value counts from it."]}, "run_times": ["relaxations with the learned potential PET-MAD and D3(BJ) (72 atoms): 17 s on 8 vCPUs (AMD EPYC).", "search for the step's paths with the learned potential PET-MAD and D3(BJ) (85 atoms): 1,760 s on 16 vCPUs (AMD EPYC).", "r²SCAN+rVV10 relaxation in our DFT code, with the learned potential PET-MAD choosing the steps, 4 runs (72 to 85 atoms): 73 to 438 s each on 16 vCPUs (AMD EPYC, Intel Xeon).", "r²SCAN+rVV10 single point in our DFT code, with a search for lower electronic states, 6 runs (72 to 85 atoms): 123 to 312 s each on 16 vCPUs (AMD EPYC, AMD EPYC 9755, Intel Xeon).", "r²SCAN+rVV10 relaxation of a molecule in our DFT code, with the learned potential PET-MAD choosing the steps (13 atoms): 19 s on 8 vCPUs (AMD EPYC).", "r²SCAN+rVV10 single point of a molecule in our DFT code, with a search for lower electronic states (13 atoms): 30 s on 8 vCPUs (AMD EPYC).", "r²SCAN+rVV10 search for saddles and their ends in our DFT code, with the learned potential PET-MAD choosing the steps (85 atoms): 2,328 s on 16 vCPUs (AMD EPYC).", "rev-vdW-DF2 single point of a molecule in our DFT code, with a search for lower electronic states (13 atoms): 15 s on 8 vCPUs (AMD EPYC).", "RPBE single point of a molecule in our DFT code, with a search for lower electronic states (13 atoms): 14 s on 8 vCPUs (AMD EPYC).", "HSE06-D3(BJ) single point of a molecule in our DFT code, with a search for lower electronic states (13 atoms): 25 s on 8 vCPUs (AMD EPYC).", "ωB97M-V single point of a molecule in our DFT code, with a search for lower electronic states (13 atoms): 55 s on 8 vCPUs (AMD EPYC).", "rev-vdW-DF2 single point in our DFT code, with a search for lower electronic states (72 atoms): 75 s on 16 vCPUs (AMD EPYC).", "RPBE single point in our DFT code, with a search for lower electronic states (72 atoms): 76 s on 16 vCPUs (AMD EPYC).", "HSE06-D3(BJ) single point in our DFT code, with a search for lower electronic states (72 atoms): 1,296 s on 16 vCPUs (Intel Xeon).", "ωB97M-V single point in our DFT code, with a search for lower electronic states (72 atoms): 2,879 s on 16 vCPUs (AMD EPYC).", "rev-vdW-DF2 single points on 2 structures in our DFT code, with a search for lower electronic states (85 atoms): 259 s on 16 vCPUs (AMD EPYC).", "RPBE single points on 2 structures in our DFT code, with a search for lower electronic states (85 atoms): 197 s on 16 vCPUs (AMD EPYC).", "HSE06-D3(BJ) single points on 2 structures in our DFT code, with a search for lower electronic states (85 atoms): 3,085 s on 16 vCPUs (Intel Xeon).", "ωB97M-V single points on 2 structures in our DFT code, with a search for lower electronic states (85 atoms): 5,515 s on 16 vCPUs (AMD EPYC).", "r²SCAN+rVV10 force constants by finite differences in our DFT code, 3 runs (72 to 85 atoms): 464 to 2,562 s each on 16 vCPUs (AMD EPYC).", "r²SCAN+rVV10 force constants by finite differences in our DFT code (13 atoms): 217 s on 8 vCPUs (AMD EPYC)."]}